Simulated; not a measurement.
{"formula": "Ag2PdF5", "space_group": "C2/c", "property": "a calculation that gave no result", "of": {"calculation": "magnetocrystalline anisotropy", "settings": {"functional": "r2SCAN", "self-consistent": false}}, "method": {"name": "magnetocrystalline anisotropy, for the crystal as relaxed in r²SCAN", "program": "dft"}, "notes": ["The remaining notes are on the crystal's structure and ground state.", "r²SCAN can choose the wrong magnetic order, or give one to a crystal that really has none."], "caution": "The crystal's structure or ground state is in some doubt; see the notes after the results.", "structure": {"cell": {"a": 10.949, "b": 5.51, "c": 8.239, "beta": 112.91}, "sites": [["Ag", "8f", 0.1464, 0.4764, 0.3236], ["Pd", "4a", 0, 0, 0], ["F", "4e", 0, 0.1034, 0.25], ["F", "8f", 0.1353, 0.2506, 0.041], ["F", "8f", 0.1431, 0.2419, 0.5992]], "relaxed_in": "r²SCAN", "starting_structure": "a calculated one from the Alexandria database"}, "ground_state": {"method": "r²SCAN", "program": "dft", "energy_above_hull_meV_per_atom": 0, "magnetic_order": "antiferromagnetic"}, "notes_on_the_results": {"notes": ["The anisotropy is not settled, since second variation couldn't be solved, and self-consistent runs alone aren't made for an order of so low a symmetry. The finest k-mesh has 48 points, with a smearing of 0.05 eV.", "The remaining notes are on the crystal's structure and ground state.", "Without a U, the gap in r²SCAN of a compound with moments on an open d shell can be several times too narrow."]}, "run_times": {"this_calculation": ["r²SCAN single point with force-theorem magnetic anisotropy, stopped by an error (16 atoms, 48 k-points, spin-polarised): 37 s on 16 vCPUs (AMD EPYC).", "r²SCAN single point (16 atoms, 48 k-points, spin-polarised): 20 s on 16 vCPUs (AMD EPYC).", "pymatgen, Ewald sums of magnetic dipoles: 1 s on 4 vCPUs (AMD EPYC).", "Together these used 15 vCPU-minutes."]}}